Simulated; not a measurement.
{"formula": "InGaIrO6", "space_group": "P-31c", "property": "lattice thermal conductivity", "of": {"temperature_K": 600}, "method": {"name": "the phonons' Boltzmann equation with three-phonon, four-phonon and isotope scattering but none by spins, and wave-like tunnelling between branches, on forces from r²SCAN", "program": "The DFT code, phono3py 4.13 and FourPhonon 1.3, with our own scripts for the force constants", "known_error": "In our test of r²SCAN near 300 K on 44 crystals that are bonded in three dimensions, it lay typically 13% above single crystals' measured values and 50% above polycrystals', and one in ten was off by a factor of 2. None of those was a metal or a magnet, or held hydrogen."}, "notes": ["The crystal is taken as perfectly ordered, and any mixing of its elements on one kind of site, as in a solid solution, would usually lower the conductivity, and greatly if their masses differ widely.", "The conductivity is a mean over directions, for the perfect lattice as it is at 0 K, whether or not that survives to this temperature.", "The force constants were fitted to the forces in 40 randomly displaced supercells, with Born charges found by perturbation theory with PBEsol+U, on the crystal as relaxed in that, with a U of 2.5 eV on Ir.", "The strongest bonds set the cubic forces' share, which says little of a loosely held atom.", "The carriers' medians are weighted by the heat that each mode carries, and that of the free path needn't be the product of the other two. These medians follow whichever modes still carry the heat, so more scattering can raise them.", "Branches are counted from the lowest at each wavevector.", "The phonons' mesh has 405 wavevectors, and a listed mode's share of the heat is that of all its equivalent wavevectors together. The modes nearest Γ also stand for the longer waves that the mesh misses, so their shares, and those of the lowest frequencies, depend on the mesh.", "Tunnelling between branches is in the conductivity, and is left out of the shares of the heat and of the medians.", "The heat capacity and the diffusivity too are the vibrations' alone.", "Wavevectors q are in the reciprocal axes of the conventional cell.", "The values leave out spin–orbit coupling.", "The remaining notes are on the crystal's structure and ground state.", "The magnetic orders were compared without spin–orbit coupling, which is strong on Ir, and can change which is lowest.", "r²SCAN can choose the wrong magnetic order, or give one to a crystal that really has none."], "caution": "The crystal's structure or ground state is in some doubt; see the notes after the results.", "structure": {"cell": {"a": 5.084, "c": 9.082}, "sites": [["In", "2b", 0, 0, 0], ["Ga", "2c", "1/3", "2/3", 0.25], ["Ir", "2d", "2/3", "1/3", 0.25], ["O", "12i", 0.0061, 0.359, 0.6349]], "relaxed_in": "r²SCAN", "starting_structure": "a calculated one from the Alexandria database"}, "values": {"conductivity_W_per_m_K": 4.7, "conductivity_by_axis_W_per_m_K": {"a": 4.9, "b": 4.9, "c": 4.3}, "isotopically_pure_conductivity_W_per_m_K": 4.7, "conductivity_in_100_nm_grains_W_per_m_K": 3.4, "conductivity_by_axis_within_one_100_nm_grain_W_per_m_K": {"a": 3.6, "b": 3.6, "c": 3.1}, "frequency_below_which_heat_is_carried_in_100_nm_grains_cm-1": {"50%": 72, "90%": 176}, "percent_of_heat_by_the_lowest_three_branches_in_100_nm_grains": 64, "lattice_thermal_diffusivity_mm2_per_s": 1.4, "isochoric_heat_capacity_MJ_per_m3_K": 3.37, "heat_carriers": {"median_free_path_nm": 26, "median_speed_km_per_s": 2.8, "median_lifetime_ps": 9.1, "percent_of_heat_capacity_that_carries_half_the_heat": 0.75}, "frequency_below_which_heat_is_carried_cm-1": {"50%": 64, "90%": 144}, "percent_of_heat_by_frequency_cm-1": {"0 to 50": 26, "50 to 75": 38, "75 to 100": 16, "100 to 125": 7, "125 to 150": 3, "150 to 175": 2, "175 to 200": 1, "200 to 225": 0, "225 to 250": 1, "over 250": 5}, "percent_of_heat_by_branch": {"1": 25, "2": 19, "3": 29, "4": 5, "5": 8, "6": 2, "7 to 54": 12}, "modes_that_carry_the_most_heat": [{"branch": 3, "at": "q = (1/9, 0, 0)", "equivalent_wavevectors": 6, "frequency_cm-1": 53, "speed_km_per_s": 6.2, "lifetime_ps": 21, "percent_of_heat": 10.6}, {"branch": 1, "at": "q = (1/9, 0, 1/5)", "equivalent_wavevectors": 12, "frequency_cm-1": 32, "speed_km_per_s": 2.8, "lifetime_ps": 40, "percent_of_heat": 6.8}, {"branch": 3, "at": "q = (1/9, 0, 1/5)", "equivalent_wavevectors": 12, "frequency_cm-1": 66, "speed_km_per_s": 5.6, "lifetime_ps": 9.1, "percent_of_heat": 6.2}, {"branch": 3, "at": "q = (0, 0, 1/5)", "equivalent_wavevectors": 2, "frequency_cm-1": 37, "speed_km_per_s": 4.9, "lifetime_ps": 42, "percent_of_heat": 4.2}, {"branch": 2, "at": "q = (1/9, 0, 1/5)", "equivalent_wavevectors": 12, "frequency_cm-1": 36, "speed_km_per_s": 3.1, "lifetime_ps": 14, "percent_of_heat": 2.9}, {"branch": 2, "at": "q = (1/9, 0, 0)", "equivalent_wavevectors": 6, "frequency_cm-1": 28, "speed_km_per_s": 3.3, "lifetime_ps": 17, "percent_of_heat": 2.5}, {"branch": 1, "at": "q = (1/9, 0, 2/5)", "equivalent_wavevectors": 12, "frequency_cm-1": 48, "speed_km_per_s": 2.7, "lifetime_ps": 18, "percent_of_heat": 2.3}, {"branch": 1, "at": "q = (1/9, 0, 0)", "equivalent_wavevectors": 6, "frequency_cm-1": 26, "speed_km_per_s": 3.1, "lifetime_ps": 17, "percent_of_heat": 2.2}], "heat_capacity_weighted_anharmonic_linewidth_percent_of_frequency": 3.1, "cubic_forces_at_classical_thermal_displacements_percent_of_harmonic": 20, "four_phonon_percent_of_heat_carrying_phonons_scattering": 8, "tunnelling_percent_of_conductivity": 9}, "ground_state": {"method": "r²SCAN", "program": "dft", "energy_above_hull_meV_per_atom": 49, "magnetic_order": "antiferromagnetic", "kind_of_order_is_decided_in_this_method": false}, "notes_on_the_results": {"notes": ["The forces are those of the antiferromagnetic state that was calculated, at 0 K. Its spins then have less symmetry than the crystal, so the fit averages the force constants over their domains, and misses the harmonic forces by 1.6%. Heat that the spins carry is left out, and so is their scattering of phonons. That scattering would lower the lattice's part, above all where the spins are disordered. In our test at 300 K, MnF₂, MnO and MnTe, and NiO and Fe₂O₃ with a U, came out at 0.7 to 1.4 times their measured conductivities, but Cr₂O₃ at 3.4 times.", "The conductivity would be 8% higher without four-phonon scattering, and 1% higher in the relaxation-time approximation.", "Our own correction for the longest sound waves, which phono3py's mesh samples poorly, gives 14% of the conductivity.", "The grains' walls are taken to scatter every phonon. The conductivity in grains includes 0.42 W/(m K) of tunnelling, which was calculated again with the walls' scattering added to the modes' widths. The values by axis within one grain include tunnelling.", "Tunnelling isn't calculated again for the mean values without four-phonon scattering and with one isotope of each element, but is held at 0.41 W/(m K).", "By the fitted force constants, the lowest optical mode at Γ is 95 cm⁻¹, moving the atoms mostly perpendicular to c, with 55% of its kinetic energy on Ir, 23% on Ga and 22% on O; and the lowest mode of the waves that double the cell, at A, is 57 cm⁻¹, moving the atoms mostly perpendicular to c, with 43% of its kinetic energy on Ir, 21% on In, 20% on O and 16% on Ga. A mode can be low because its atoms are heavy, so these shares needn't show which atom is held most loosely.", "A separate calculation of its harmonic spectrum, by frozen waves, found no imaginary mode at its own wavevectors.", "The remaining notes are on the crystal's structure and ground state.", "The magnetic order is undecided, since the states that were compared may fill their orbitals differently.", "Without a U, the gap in r²SCAN of a compound with moments on an open d shell can be several times too narrow."]}, "run_times": {"this_property": ["Drawing of randomly displaced supercells: 3 s on 4 vCPUs (AMD EPYC).", "r²SCAN single point, 44 runs (spin-polarised): from 35 s (144 atoms, 4 k-points) to 2.8 min (180 atoms, 9 k-points) on 16 vCPUs (AMD EPYC), summing to 50 min.", "PBEsol+U single point, 6 runs (36 atoms, 24 k-points, spin-polarised): 17 to 40 s each on 4 vCPUs (AMD EPYC), summing to 3.3 min.", "PBEsol+U single point, 2 runs (36 atoms, spin-polarised): 18 s (90 k-points) and 23 s (128 k-points) on 16 vCPUs (AMD EPYC).", "PBEsol+U search for the lowest filling of the orbitals (36 atoms, 12 k-points, spin-polarised, light settings): 15 s on 4 vCPUs (AMD EPYC).", "PBEsol+U relaxation (36 atoms, 54 k-points, spin-polarised, 6 steps): 34 s on 16 vCPUs (AMD EPYC).", "PBEsol+U single point with band energies, 3 runs (36 atoms, 90 k-points, spin-polarised): from 29 s (bands at 8 k-points) to 81 s (bands at 113 k-points) on 16 vCPUs (AMD EPYC), summing to 2.5 min.", "PBEsol+U DFPT permittivity and Born charges with their ground state (36 atoms, 90 k-points, further k-points of its own for the field's response, spin-polarised): 13 min on 16 vCPUs (AMD EPYC).", "phono3py and FourPhonon, phonon Boltzmann transport with three-phonon scattering and randomly sampled four-phonon processes, after a fit of force constants to given forces (18 atoms, 405 three-phonon q-points): 4.0 min on 16 vCPUs (AMD EPYC).", "Together these used 19 vCPU-hours."]}}